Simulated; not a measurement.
{"what": "The passage of one K atom through monolayer 1H-WS₂ with two neighbouring empty S columns.", "series": ["Metals through monolayer 1H-WS₂ with two neighbouring empty S columns (the metal changes)", "K through openings in monolayer 1H-WS₂ (the opening changes)"], "method": "Plane-wave PAW DFT in our DFT code, with a smooth cutoff about 330 eV, Gaussian smearing of 0.01 eV, a dipole correction and a search for lower electronic states at each minimum and top. Structures, and every value that names no other method, are from r²SCAN+rVV10 on Γ alone, at its own lattice constant. The values of HSE06+rVV10, rev-vdW-DF2, RPBE are single points at those structures, and not their own minima or saddles. HSE06's rVV10 has our DFT code's own fitted damping. RPBE has no dispersion. Each value under energies includes the change that r²SCAN+rVV10 gave on a Γ-centred 3×3 k-mesh. The periodic cell is neutral, with one guest, and the sheet free-standing, with no substrate, metal film or field. Energies are static, with no zero-point or thermal terms, and with collinear spin and no spin–orbit coupling.", "search": "The learned potential PET-MAD-S 1.6 proposed the structures: it dropped the atom on up to ten spots of each face (or of one, where they're alike) and put it at 16 random places in the sheet, all within 3.0 Å of the defect's middle, and relaxed 14 ways through, of which 1 had its minima relaxed in DFT. The minima and tops given here were then relaxed in r²SCAN+rVV10, with every atom free and the cell fixed, the tops by a climbing elastic band. The atom was also dropped into the widest channel in r²SCAN+rVV10 itself. The path is the lowest over all those hops, which may be joined through copies by symmetry. Hops that looked far lower than the highest weren't climbed. No path was tried on which the atom stays behind in place of one of the sheet's, so a lower route may exist.", "lab_check": "The barriers are unchecked, as we found no measured one for a metal's passage through a known opening. Against related measurements, mostly on supported sheets or bulk crystals, r²SCAN+rVV10 missed two of our marks. Taking a top under the free atom's energy plus 0.3 eV as passable, it gave 4 of 5 reported outcomes (3 of them inferred with DFT's help), but not the only one that was blocked, Au at bilayer silica. For K on graphene it gave a binding 46% (0.46 eV) stronger, and a height just over 7% lower, than those on graphite, against marks of 25% and 7%. It met our marks on 6 bond lengths in graphene's holes (1.2% off on average; 4 are EXAFS fits of N-doped carbon powders) and on adatoms' sites and magnetism (5 of 6 right, but not Co's site).", "known_errors": "The search can miss a lower path or minimum. A second one, with other random starts and twice the effort, moved 5 of 58 random cases' barriers by over 0.1 eV: one down by 0.4 eV (53%), and four up by 8 to 14%. Another learned potential led DFT to a barrier over 0.1 eV lower in 2 of 27 (by 4 to 5%), and to such a deeper minimum in 1 of 28 (by 7% of its binding). Cells about twice as large moved 10 barriers by 0.05 eV on average (1.5% of their mean, but 45% of the smallest), and their binding energies by up to 7%, though the cases that depend most on the k-mesh weren't among them. In 4 cases VASP, on the same structures, differed by up to 0.02 eV in the barrier (at most 8%) and up to 0.13 eV in the binding energy (29% of that one).", "definitions": "A minimum counts if the guest has pulled none of the sheet's atoms from its place and lies within 3.8 Å of the defect's axis, or else only where no other was found. A landing is the lowest such one that an atom dropped from that side relaxed into, which can lie within the sheet, or at which the proposed paths stopped at over 2.1 Å from the middle on that side, if the way from there has the same top. A barrier is the path's top over that landing, so it leaves out the energy to get away again afterwards. The binding energy is the free atom's and the empty sheet's, less that of the deepest minimum that counts, which needn't lie on the path. A height is over the sheet's middle plane, as that lies about the atom. The solid metal is bcc K.", "empty_sheet": {"cell": "W27S50", "unstrained_lattice_constant_A": 3.17, "faces_are_alike": true, "widest_straight_channel_radius_to_the_nuclei_A": 1.65, "cell_moment_muB": {"r²SCAN+rVV10": 0.0, "HSE06+rVV10": 0.0, "rev-vdW-DF2": 0.0, "RPBE": 0.0}, "highest_filled_and_lowest_empty_level_from_the_upper_vacuum_eV": {"r²SCAN+rVV10": [-5.85, -5.03], "HSE06+rVV10": [-6.12, -4.89]}, "about": "This is the lowest form that was found from starts near the plain cut. One whose atoms have hopped to other sites could be lower.", "largest_move_as_the_opening_relaxed_A": 0.28}, "free_atom_moment_muB": {"r²SCAN+rVV10": 1.0, "HSE06+rVV10": 1.0, "rev-vdW-DF2": 1.0, "RPBE": 1.0}, "energies": {"barrier_from_above_eV": {"r²SCAN+rVV10": 5.55, "HSE06+rVV10": 5.41, "rev-vdW-DF2": 5.68, "RPBE": 6.22}, "binding_energy_eV": {"r²SCAN+rVV10": 3.03, "HSE06+rVV10": 3.07, "rev-vdW-DF2": 2.69, "RPBE": 2.32}, "top_over_the_free_atom_eV": {"r²SCAN+rVV10": 2.52, "HSE06+rVV10": 2.34, "rev-vdW-DF2": 2.98, "RPBE": 3.9}, "deepest_minimum_over_the_solid_metal_eV": {"r²SCAN+rVV10": -2.11}, "top_over_the_solid_metal_eV": {"r²SCAN+rVV10": 3.44}, "deepest_minimum_over_an_adatom_on_the_perfect_sheet_eV": {"r²SCAN+rVV10": -1.55, "HSE06+rVV10": -1.67, "rev-vdW-DF2": -1.52, "RPBE": -1.57}, "top_over_an_adatom_on_the_perfect_sheet_eV": {"r²SCAN+rVV10": 4.0, "HSE06+rVV10": 3.74, "rev-vdW-DF2": 4.16, "RPBE": 4.65}}, "agreement": {"barrier_from_above": "The 4 functionals span 0.81 eV (15% of r²SCAN+rVV10's value), and agree on the sign.", "binding_energy": "The 4 functionals span 0.75 eV (25% of r²SCAN+rVV10's value), and agree on the sign.", "top_over_the_free_atom": "The 4 functionals span 1.56 eV (62% of r²SCAN+rVV10's value), and agree on the sign."}, "rates": {"about": "log₁₀ of the passages a second of an atom at the upper landing, by Arrhenius's law with an assumed, and not calculated, attempt frequency of 10¹³ per second. It leaves out getting away on the far side, and the atom's leaving by easier ways.", "at_100_C": {"r²SCAN+rVV10": -62.0, "HSE06+rVV10": -60.1, "rev-vdW-DF2": -63.7, "RPBE": -71.0, "spread_in_decades": 10.9}, "at_400_C": {"r²SCAN+rVV10": -28.6, "HSE06+rVV10": -27.5, "rev-vdW-DF2": -29.5, "RPBE": -33.6, "spread_in_decades": 6.1}}, "landing_from_above": {"height_A": 3.33, "nearest_neighbours_A": {"S": [3.41, 3.43, 3.44, 3.52, 3.57], "W": [3.67, 3.68, 3.89]}, "guest_hirshfeld_moment_muB": 0.0, "guest_bader_charge_e": 0.89, "largest_move_of_a_sheet_atom_A": 0.08, "cell_moment_muB": {"r²SCAN+rVV10": 1.0, "HSE06+rVV10": 1.0, "rev-vdW-DF2": 1.0, "RPBE": 1.0}, "highest_filled_and_lowest_empty_level_from_the_upper_vacuum_eV": {"r²SCAN+rVV10": [-4.57, -4.1], "HSE06+rVV10": [-4.88, -3.95]}}, "top_of_the_path": {"height_A": -0.0, "nearest_neighbours_A": {"W": [2.66, 2.85, 2.86, 3.41, 3.5], "S": [3.08, 3.08, 3.22, 3.22, 3.26, 3.26]}, "guest_hirshfeld_moment_muB": 0.01, "guest_bader_charge_e": 0.68, "sheet_bonds_opened": ["S–W from 2.51 to 5.52 Å", "S–W from 2.51 to 5.52 Å"], "sheet_bonds_made": ["S–W from 3.65 to 2.40 Å", "S–W from 3.65 to 2.40 Å", "S–W from 4.09 to 2.55 Å", "S–W from 4.09 to 2.55 Å"], "largest_move_of_a_sheet_atom_A": 1.73, "cell_moment_muB": {"r²SCAN+rVV10": 1.0, "HSE06+rVV10": 1.0, "rev-vdW-DF2": 1.0, "RPBE": 1.0}, "highest_filled_and_lowest_empty_level_from_the_upper_vacuum_eV": {"r²SCAN+rVV10": [-5.1, -4.7], "HSE06+rVV10": [-5.43, -4.62]}, "energy_of_bending_the_sheet_alone_eV": 3.28}, "path": {"about": "From above to below, in r²SCAN+rVV10, without the finer mesh. Energies count from the landing from above, and the images' include the smearing's entropy.", "steps": [{"minimum_eV": 0.0, "height_A": 3.33, "nearest_neighbours_A": {"S": [3.41, 3.43, 3.44, 3.52, 3.57], "W": [3.67, 3.68, 3.89]}}, {"hop": "not climbed, as it looked far lower than the highest"}, {"minimum_eV": 0.23, "height_A": 4.0, "nearest_neighbours_A": {"S": [3.09, 3.1, 3.1]}}, {"hop": "not climbed, as it looked far lower than the highest"}, {"minimum_eV": 0.95, "height_A": 3.61, "nearest_neighbours_A": {"S": [3.06, 3.17, 3.21], "W": [3.84]}}, {"hop": "not climbed, as it looked far lower than the highest"}, {"minimum_eV": 0.88, "height_A": 3.45, "nearest_neighbours_A": {"S": [3.1, 3.18, 3.23], "W": [3.65, 3.8]}}, {"hop": "climbed", "top_eV": 5.44, "images_height_A": [3.45, 3.43, 3.11, 2.51, 1.37, -0.0, -1.51, -2.69, -3.38], "images_eV": [0.88, 1.03, 2.07, 3.19, 4.62, 5.44, 4.42, 2.92, 1.0], "images_cell_moment_muB": [1.0, 1.0, 1.0, 1.0, 1.0, 1.0, 1.0, 1.0, 1.0]}, {"minimum_eV": 1.0, "height_A": -3.38, "nearest_neighbours_A": {"S": [3.05, 3.15, 3.21], "W": [3.67]}}, {"hop": "not climbed, as it looked far lower than the highest"}, {"minimum_eV": 0.92, "height_A": -3.46, "nearest_neighbours_A": {"S": [3.09, 3.21, 3.22], "W": [3.66, 3.79]}}, {"hop": "not climbed, as it looked far lower than the highest"}, {"minimum_eV": 0.0, "height_A": -3.33, "nearest_neighbours_A": {"S": [3.41, 3.43, 3.44, 3.52, 3.57], "W": [3.67, 3.68, 3.89]}}], "crosses_this_far_from_the_axis_A": 3.4}, "structures": {"about": "Cartesian positions in Å, from r²SCAN+rVV10, of the guest and of 24 of the sheet's atoms about its way.", "cell": [[14.265, 8.236, 0.0], [-14.265, 8.236, 0.0], [0.0, 0.0, 17.0]], "empty": ["W 3.91 -3.17 0.00", "W 2.15 -0.56 0.00", "S 3.81 -1.35 1.55", "S 3.81 -1.35 -1.55", "W 5.47 -0.45 0.00", "W -0.69 -0.40 0.00", "W -2.21 2.18 0.00", "S -2.34 4.01 1.55", "S -2.34 4.01 -1.55", "W 0.59 2.14 0.00", "S 2.17 1.25 1.56", "S 2.17 1.25 -1.56", "W -0.79 4.97 0.00", "S 0.74 3.97 1.55", "S 0.74 3.97 -1.55", "W 3.87 2.24 0.00", "S 5.49 1.37 1.55", "S 5.49 1.37 -1.55", "W 2.35 4.97 0.00", "S 3.93 4.07 1.55", "S 3.93 4.07 -1.55", "W 0.79 -3.00 0.00", "S -2.14 -1.23 1.59", "S -2.14 -1.23 -1.59"], "landing_from_above": ["K -0.77 1.51 3.32", "W 3.91 -3.16 0.00", "W 2.15 -0.52 0.00", "S 3.81 -1.34 1.55", "S 3.82 -1.34 -1.55", "W 5.48 -0.45 0.01", "W -0.71 -0.47 -0.03", "W -2.17 2.15 -0.02", "S -2.32 4.00 1.54", "S -2.32 4.01 -1.56", "W 0.61 2.17 -0.02", "S 2.18 1.27 1.56", "S 2.20 1.27 -1.56", "W -0.78 4.98 -0.01", "S 0.75 3.99 1.55", "S 0.76 4.00 -1.56", "W 3.88 2.25 0.01", "S 5.49 1.37 1.56", "S 5.49 1.37 -1.55", "W 2.36 4.98 0.00", "S 3.94 4.08 1.56", "S 3.94 4.08 -1.55", "W 0.76 -2.97 -0.01", "S -2.17 -1.27 1.58", "S -2.19 -1.28 -1.61"], "top_of_the_path": ["K 2.91 1.75 0.00", "W 3.93 -3.14 0.00", "W 1.93 -0.94 0.00", "S 3.80 -1.26 1.54", "S 3.80 -1.26 -1.54", "W 5.58 -0.51 0.00", "W -0.69 -0.74 0.00", "W -2.30 2.39 0.00", "S -2.32 4.11 1.60", "S -2.32 4.11 -1.60", "W 0.09 2.13 0.00", "S 0.66 0.41 1.63", "S 0.66 0.41 -1.63", "W -0.76 5.00 0.00", "S 0.80 3.92 1.53", "S 0.80 3.92 -1.53", "W 5.24 3.03 0.00", "S 5.73 1.29 1.57", "S 5.73 1.29 -1.57", "W 2.35 5.11 0.00", "S 3.98 4.34 1.58", "S 3.98 4.34 -1.58", "W 0.85 -3.18 0.00", "S -2.33 -1.37 1.60", "S -2.33 -1.37 -1.60"]}, "run_times": ["relaxation with r²SCAN+rVV10 in our DFT code (3 atoms): 5 s on 8 vCPUs (AMD EPYC).", "starting structures, relaxed by the learned potential PET-MAD-S 1.6 (77 atoms): 58 s on 4 vCPUs (AMD EPYC).", "r²SCAN+rVV10 relaxations in our DFT code, with searches for lower electronic states, 30 runs (77 to 78 atoms): 67 to 317 s each on 16 vCPUs (AMD EPYC, AMD EPYC 9755, Intel Xeon).", "a search for resting places and paths, by the learned potential PET-MAD-S 1.6 (78 atoms): 2,442 s on 8 vCPUs (AMD EPYC).", "r²SCAN+rVV10 climbing elastic band in our DFT code, with a search for lower electronic states at its top (78 atoms): 1,814 s on 16 vCPUs (Intel Xeon).", "single points in our DFT code, with searches for lower electronic states, by r²SCAN+rVV10, rev-vdW-DF2, RPBE, 4 runs (1 to 78 atoms): 65 to 609 s each on 16 vCPUs (AMD EPYC, Intel Xeon).", "HSE06+rVV10 single point in our DFT code, started from r²SCAN+rVV10's, with searches for lower electronic states, 2 runs (78 atoms): 23 to 31 s each on one H100.", "single points in our DFT code, with searches for lower electronic states, by r²SCAN+rVV10 (77 atoms): 150 s on 16 vCPUs (Intel Xeon).", "HSE06+rVV10 single point in our DFT code, started from r²SCAN+rVV10's, with searches for lower electronic states, 2 runs (1 to 77 atoms): 12 to 27 s each on one H200.", "r²SCAN+rVV10 relaxation of the solid metal in our DFT code (1 atoms): 13 s on 8 vCPUs (AMD EPYC)."]}